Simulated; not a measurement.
{"formula": "Ag2SnTe2Se", "space_group": "Cmc2_1", "property": "Seebeck coefficient against doping and temperature", "of": {"carriers": "holes"}, "method": {"name": "Boltzmann equation at a constant relaxation time, on HSE06's bands with spin–orbit coupling, as our own script fitted them to its levels and r²SCAN's", "program": "The DFT code and BoltzTraP2 26.3.1", "known_error": "In our tests on five undoped semimetals at 300 K, it had the wrong sign in two, and missed the measured coefficients by 8 to 79 μV/K, while it gave another, Fe₂VAl, a false gap of about 1 eV. In later tests with the DFT code on ScAs and WSi₂, whose bands overlap by over 1 eV, it had the right signs, and missed their small coefficients by up to 7 μV/K. In our tests on 16 doped crystals with gaps under 1 eV in r²SCAN, it missed 66 measured coefficients by 20 μV/K in the median, and nine in ten by under 70."}, "notes": ["BoltzTraP2 interpolated the bands from 182 k-points that symmetry leaves distinct, and misses further points near the edges by about 2 meV.", "The undoped values hang on the gap, and the coefficient above all on the assumption that electrons and holes have the same relaxation time. At 300 K they hold only for a perfect crystal, since a real one's defects can outnumber so few carriers.", "Each mass is that of one parabolic band with as many holes and the same conductivity or Seebeck coefficient. Those are of the holes alone, and count the undoped crystal's own among them.", "The values without an axis are for grains of all orientations side by side.", "While one sign of carrier conducts, the coefficient depends on how the relaxation time changes with energy, and not on its length. The second set of values has scattering in proportion to the density of states, which in doped crystals missed measurements by more, nearly always falling short, and sometimes had the wrong sign.", "Doping only moves the Fermi level in the static crystal's bands, which is crude at 10²¹ per cm³. Phonon drag and polarons are left out, and whether the crystal can be so doped or so heated isn't calculated.", "The remaining notes are on the crystal's structure and ground state.", "The ground state's two gaps alone don't show whether spin–orbit coupling has inverted the bands.", "r²SCAN+rVV10 puts Cu's and Ag's filled d levels too high, so such a compound's gap is typically 0.6 to 1.1 eV too narrow, and can close."], "caution": "Some of these results are doubtful; see the notes after them.", "structure": {"cell": {"a": 13.449, "b": 7.629, "c": 7.246}, "sites": [["Ag", "8b", 0.1559, 0.1683, 0], ["Sn", "4a", 0, 0.3402, 0.494], ["Te", "8b", 0.1681, 0.1746, 0.379], ["Se", "4a", 0, 0.3385, 0.8631]], "relaxed_in": "r²SCAN+rVV10", "starting_structure": "a calculated one from the Alexandria database"}, "values": {"net_doping_per_cm3": [1e+18, 1e+19, 1e+20, 1e+21], "seebeck_coefficient_microvolt_per_K": {"300 K": [453, 269, 135, 42], "600 K": [139, 396, 226, 77], "900 K": [-149, 199, 273, 104]}, "seebeck_coefficient_with_scattering_by_density_of_states_microvolt_per_K": {"300 K": [326, 147, 34, 32], "600 K": [-368, 87, 118, 50], "900 K": [-210, -271, 62, 62]}, "seebeck_coefficient_by_axis_microvolt_per_K": {"a": {"300 K": [456, 264, 113, 56], "600 K": [-184, 371, 229, 90], "900 K": [-255, -60, 276, 122]}, "b": {"300 K": [450, 268, 133, 41], "600 K": [212, 396, 223, 70], "900 K": [-114, 241, 266, 90]}, "c": {"300 K": [455, 270, 139, 40], "600 K": [168, 400, 228, 80], "900 K": [-128, 226, 277, 111]}}, "conductivity_over_relaxation_time_1e18_per_ohm_m_s": {"300 K": [0.046, 0.43, 3.2, 21], "600 K": [0.057, 0.3, 2.7, 21], "900 K": [0.44, 0.38, 2.4, 19]}, "conductivity_over_relaxation_time_by_axis_1e18_per_ohm_m_s": {"a": {"300 K": [0.0088, 0.085, 0.58, 4.5], "600 K": [0.022, 0.056, 0.49, 4.3], "900 K": [0.26, 0.13, 0.46, 4.1]}, "b": {"300 K": [0.057, 0.52, 3.9, 26], "600 K": [0.062, 0.36, 3.2, 24], "900 K": [0.42, 0.41, 2.8, 21]}, "c": {"300 K": [0.072, 0.67, 5.0, 34], "600 K": [0.087, 0.47, 4.3, 33], "900 K": [0.64, 0.59, 3.8, 32]}}, "undoped_seebeck_coefficient_microvolt_per_K": {"300 K": -465, "600 K": -256, "900 K": -176}, "undoped_seebeck_coefficient_with_scattering_by_density_of_states_microvolt_per_K": {"300 K": -632, "600 K": -301, "900 K": -197}, "undoped_seebeck_coefficient_by_axis_microvolt_per_K": {"a": {"300 K": -625, "600 K": -343, "900 K": -256}, "b": {"300 K": -393, "600 K": -222, "900 K": -149}, "c": {"300 K": -450, "600 K": -242, "900 K": -159}}, "undoped_conductivity_over_relaxation_time_1e18_per_ohm_m_s": {"300 K": 0.00078, "600 K": 0.089, "900 K": 0.49}, "undoped_conductivity_over_relaxation_time_by_axis_1e18_per_ohm_m_s": {"a": {"300 K": 0.00044, "600 K": 0.054, "900 K": 0.3}, "b": {"300 K": 0.00072, "600 K": 0.084, "900 K": 0.46}, "c": {"300 K": 0.0012, "600 K": 0.13, "900 K": 0.71}}, "undoped_carriers_of_each_sign_per_cm3": {"300 K": 2200000000000000.0, "600 K": 3.2e+17, "900 K": 2.6e+18}, "fermi_level_below_the_valence_band_top_eV": {"300 K": [-0.07, 0.0, 0.08, 0.25], "600 K": [-0.21, -0.1, 0.03, 0.25], "900 K": [-0.31, -0.21, -0.03, 0.23]}, "conductivity_mass_in_electron_masses": {"300 K": [0.62, 0.66, 0.89, 1.3], "600 K": [0.95, 0.96, 1.1, 1.4], "900 K": [1.1, 1.2, 1.2, 1.5]}, "seebeck_mass_in_electron_masses": {"300 K": [0.73, 0.79, 1.1, 1.4], "600 K": [1.2, 1.2, 1.3, 1.3], "900 K": [1.3, 1.3, 1.3, 1.3]}, "highest_power_factor_over_relaxation_time_1e10_W_per_m_K2_s": {"300 K": 6.7, "600 K": 17, "900 K": 25}, "doping_at_that_power_factor_per_cm3": {"300 K": 3e+20, "600 K": 3e+20, "900 K": 4e+20}, "seebeck_coefficient_at_that_power_factor_microvolt_per_K": {"300 K": 95, "600 K": 145, "900 K": 162}, "with_a_coefficient_of_at_least_100_microvolt_per_K": {"highest_power_factor_over_relaxation_time_1e10_W_per_m_K2_s": {"300 K": 6.7}, "doping_at_that_power_factor_per_cm3": {"300 K": 3e+20}, "seebeck_coefficient_at_that_power_factor_microvolt_per_K": {"300 K": 100}}, "gap_of_these_bands_eV": 0.37}, "ground_state": {"method": "r²SCAN+rVV10", "program": "dft", "energy_above_hull_meV_per_atom": 58, "magnetic_order": "none"}, "notes_on_the_results": {"notes": ["The bands are r²SCAN's, corrected by a fit to HSE06's own levels at 38 k-points. Near the edges the fit misses a point that is left out of it by about 6 meV, on average.", "The bands have a gap of 0.37 eV, against a gap of 0.10 eV in r²SCAN with spin–orbit coupling.", "Within 0.3 eV of their top, the valence bands have maxima at a point near k = (0, 0.03, 0) (2 valleys, in one spin–orbit branch). Here k is in the reciprocal axes of the conventional cell. Valleys with a barrier of under 15 meV between them count as one. Where the coupling parts the spins, a valley that is named for a point may lie beside it.", "The undoped crystal's own electrons and holes change the coefficient by 10 μV/K or more up to 10¹⁸ per cm³ at 600 K and up to 10¹⁹ at 900 K, and the second set's often at heavier doping and lower temperature too. Those values, of which some even have their sign reversed, hang on the gap, and on giving electrons and holes the same relaxation time.", "The highest power factor is sought among the dopings of 10¹⁷ to 10²¹ per cm³ that give the coefficient the carriers' own sign, and leave the Fermi level within 0.5 eV of the gap. At 300 K its coefficient is under 100 μV/K in size, so the carriers' own conduction of heat would leave a poor thermoelectric."]}, "run_times": {"this_property": ["r²SCAN single point, 2 runs (12 atoms): 32 s (36 k-points) and 43 s (5×5×5 k-mesh) on 4 vCPUs (Intel Xeon).", "r²SCAN single point with band energies, 2 runs (12 atoms, 72 k-points): 37 s (bands at 11 k-points) and 3.5 min (bands at 76 k-points) on 4 vCPUs.", "r²SCAN+SOC single point with band energies, 7 runs (12 atoms, 72 k-points): from 26 s (bands at 5 k-points) to 1.9 min (bands at 49 k-points) on 16 vCPUs, summing to 7.2 min.", "Gaussian-process model of a hybrid's correction to the bands, 3 runs: 1 s each on 4 vCPUs (Intel Xeon), summing to 3 s.", "HSE06+SOC single point with band energies, 5 runs (12 atoms, 3×3×3 k-mesh, bands at 6 k-points, light settings): 2.6 to 3.8 min each on 32 vCPUs (AMD EPYC), summing to 16 min.", "BoltzTraP2, band interpolation and Boltzmann transport (12 atoms, 14 bands, 182 irreducible k-points): 9 s on 4 vCPUs (Intel Xeon).", "BoltzTraP2, band interpolation and search for valleys (12 atoms, 14 bands, 182 irreducible k-points): 6 s on 4 vCPUs (Intel Xeon).", "Together these used 11 vCPU-hours."]}}